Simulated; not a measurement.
{"formula": "Co5RuAl6", "space_group": "Cmmm", "property": "magnetic moments under pressure", "method": {"name": "r²SCAN, from cells of slightly less and more volume with the shape and atoms relaxed, at 0 K", "program": "dft", "known_error": "In our tests of r²SCAN on three strongly magnetic metals, the net moment's fall with pressure was within 12% of the measured one in two of them, but three times too small in YFe₂, and in 29 crystals whose d ln m/d ln V was 1 or more, another meta-GGA found no magnetic order in half, and typically differed by a factor of two in the rest."}, "caution": "The crystal's structure or ground state is in some doubt; see the notes after the results.", "values": {"log_moment_slope_with_log_volume": 12.8, "hydrostatic_bulk_modulus_GPa": 179}, "structure": {"cell": {"a": 4.027, "b": 12.085, "c": 5.762}, "sites": [["Co", "2a", 0, 0, 0], ["Co", "4i", 0, 0.3324, 0], ["Co", "4j", 0, 0.331, 0.5], ["Ru", "2d", 0, 0, 0.5], ["Al", "4l", 0, 0.5, 0.2453], ["Al", "8n", 0, 0.1685, 0.249]], "relaxed_in": "r²SCAN", "starting_structure": "a calculated one from the Alexandria database"}, "ground_state": {"method": "r²SCAN", "program": "dft", "energy_above_hull_meV_per_atom": 0, "magnetic_order": "antiferromagnetic", "kind_of_order_is_decided_in_this_method": false}, "notes_on_the_results": {"notes": ["With 2% less and more volume (steps of 0.02 in ln V), and the shape and atoms relaxed, in the same magnetic order, the pressure changes by +3.69 and −3.45 GPa, which is a bulk modulus of 179 GPa. Each 1% of volume changes a by 0.28%, b by 0.28% and c by 0.44%.", "The integral of the spin density's size, which is 0.19 μB per atom, changes by −29.30% when squeezed and by +21.79% when stretched, so d ln m/d ln V is 12.77.", "The remaining notes are on the crystal's structure and ground state.", "The magnetic order is undecided, since the lowest states are too close to rank with confidence. DFT often gives a metal weak moments that the real one lacks, so this one's may not be real."]}, "run_times": {"this_property": ["r²SCAN relaxation in a fixed cell, 10 runs (12 atoms, 576 k-points, spin-polarised): from 28 s (1 step) to 77 s (3 steps) on 16 vCPUs (AMD EPYC), summing to 8.7 min."]}}